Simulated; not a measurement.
{"material": "amorphous Si₀.₇Sc₀.₃O₁.₈₅ on 4H-SiC", "family": "amorphous insulators on GaN and silicon carbide", "design": {"channel": "4H-SiC", "host": "Si", "guest": "Sc", "share": 0.3, "nitrogen": 0}, "what": "one cell of amorphous Si₀.₇Sc₀.₃O₁.₈₅", "formula": "Sc12O74Si28", "method": "Quenched from the melt with the learned potential PET-MAD, which also gave the vibrations, and relaxed with its cell in r²SCAN (our DFT code). The gap with vibrations is from one snapshot, so its difference from the gap at rest is noisy. A gap is at Γ. It passes over one filled level for every 20 anions, and up to as many empty ones that are spread over fewer than ten atoms. The optical permittivity is from r²SCAN in VASP.", "check_against_measurements": {"summary": "Barriers for holes were compared with 18 photoemission values from three groups, mostly of simple oxides on GaN. A change of insulator within one group's values was 0.63 eV off, against 1.03 eV for predicting no change, but among the metal oxides alone it was hardly better than predicting no change. Barriers for electrons failed the same check (1.6 eV off, no better than no change), and oxynitrides, the interface's own dipole and the other properties are unchecked.", "properties": {"barrier for holes": {"bar": "missed, with an error in a change of 0.63 eV, where 0.5 was allowed and predicting no change gives 1.03", "least_change_taken_as_resolved": "0.65 eV"}}, "failed": {"barrier for electrons": "an error in a change of 1.63 eV, against a bar of 0.50 and 1.60 for predicting no change"}}, "known_limit": "Against 12 measured cases on GaN and SiC, ten of this method's conduction edges were within about 0.8 eV, as often high as low. MgO's was about 3 eV too low, and that of an oxide of Al and Ti 1.5 eV too high. So a change in the barrier for electrons between insulators was no better than predicting none.", "caveats": ["By our own rule, a cell is partly crystallised if its cations' strongest Bragg peak is over half a perfect crystal's. Glassy ones have 0.15 to 0.4 of it, and some lie between.", "The hybrid's gaps of these glasses can miss those of real films by about 2 eV either way. Silica's is 9.9 eV against a measured 8.9 (Afanas'ev and Stesmans, 2000), and MgO's barriers on GaN are 2.3 eV for holes and 0.1 for electrons, against a measured 1.2 and 2.8 (Supardan and colleagues, 2019)."], "quench_ps": 13.8, "partly_crystallised": false, "density_g_cm3": 2.409, "optical_permittivity_zz": 2.474, "gap_ev": {"r2scan": 4.824, "hse06": 6.224, "dielectric_dependent_pbe0": 8.741, "dielectric_dependent_pbe0_with_vibrations": 8.419}, "cations": {"Sc": {"anions_around": 5.083, "median_bond_angstrom": 2.103}, "Si": {"anions_around": 4.0, "median_bond_angstrom": 1.624}}, "largest_force_left_ev_angstrom": 0.037, "structure_from_learned_potential": {"lattice_angstrom": [[11.981, 0.0, 0.0], [0.0, 11.981, 0.0], [0.0, 0.0, 11.981]], "sites_fractional": [["Sc", 0.6009, 0.2943, 0.7155], ["O", 0.5121, 0.1273, 0.0167], ["O", 0.7477, 0.2464, 0.7351], ["O", 0.2677, 0.7363, 0.5119], ["O", 0.363, 0.5821, 0.3884], ["O", 0.6507, 0.7263, 0.8854], ["Sc", 0.9805, 0.1927, 0.2221], ["Sc", 0.5402, 0.8681, 0.4873], ["O", 0.121, 0.4975, 0.7152], ["Si", 0.6202, 0.3874, 0.2366], ["O", 0.8517, 0.3384, 0.9027], ["O", 0.0568, 0.3991, 0.5279], ["Si", 0.2721, 0.2935, 0.8397], ["Si", 0.5503, 0.6959, 0.9755], ["O", 0.2479, 0.8349, 0.0051], ["O", 0.5623, 0.474, 0.7361], ["O", 0.8535, 0.6685, 0.9671], ["Si", 0.1765, 0.758, 0.9201], ["O", 0.6315, 0.0797, 0.1914], ["O", 0.2069, 0.8588, 0.326], ["Si", 0.8902, 0.9347, 0.18], ["Sc", 0.7429, 0.3577, 0.0193], ["O", 0.0145, 0.537, 0.365], ["O", 0.065, 0.7208, 0.9922], ["Sc", 0.9835, 0.9032, 0.5607], ["Si", 0.9783, 0.6625, 0.3469], ["O", 0.0453, 0.3192, 0.3298], ["O", 0.8554, 0.4057, 0.4256], ["O", 0.9317, 0.8739, 0.9083], ["O", 0.547, 0.9262, 0.3172], ["O", 0.3243, 0.3617, 0.3437], ["O", 0.8994, 0.2746, 0.0984], ["O", 0.3862, 0.9844, 0.9134], ["O", 0.3418, 0.0666, 0.6556], ["Si", 0.4776, 0.0787, 0.661], ["Si", 0.2467, 0.8627, 0.4638], ["O", 0.9116, 0.0454, 0.1066], ["O", 0.5911, 0.3497, 0.9024], ["O", 0.0245, 0.77, 0.4219], ["Si", 0.9906, 0.411, 0.411], ["Si", 0.4138, 0.4606, 0.3596], ["O", 0.8799, 0.776, 0.5969], ["Si", 0.3711, 0.889, 0.0109], ["O", 0.3061, 0.4181, 0.8641], ["O", 0.5382, 0.9704, 0.6167], ["O", 0.606, 0.2902, 0.1405], ["Si", 0.6165, 0.1626, 0.0895], ["Sc", 0.5629, 0.5285, 0.576], ["O", 0.8928, 0.0207, 0.4993], ["O", 0.2584, 0.2049, 0.5043], ["Sc", 0.4212, 0.2456, 0.4533], ["Si", 0.9404, 0.7702, 0.9944], ["Si", 0.8649, 0.2924, 0.7777], ["Si", 0.6621, 0.9918, 0.2895], ["O", 0.9302, 0.3765, 0.6995], ["Si", 0.7569, 0.6432, 0.8772], ["O", 0.943, 0.5671, 0.6005], ["O", 0.496, 0.6991, 0.521], ["Si", 0.8139, 0.1044, 0.4359], ["Si", 0.0782, 0.8271, 0.3035], ["Sc", 0.8867, 0.1607, 0.988], ["O", 0.4802, 0.4185, 0.4721], ["Si", 0.0287, 0.9264, 0.8271], ["O", 0.6431, 0.6219, 0.3435], ["O", 0.8649, 0.1431, 0.3186], ["O", 0.8413, 0.6745, 0.3404], ["O", 0.5034, 0.4529, 0.2557], ["O", 0.7701, 0.9236, 0.2425], ["O", 0.5115, 0.1225, 0.7901], ["O", 0.7217, 0.1779, 0.0059], ["O", 0.5118, 0.1958, 0.5941], ["O", 0.735, 0.6191, 0.5442], ["O", 0.1413, 0.2563, 0.8612], ["O", 0.3439, 0.2028, 0.9088], ["O", 0.6727, 0.3931, 0.5674], ["O", 0.7121, 0.4637, 0.1679], ["Si", 0.726, 0.6904, 0.4251], ["O", 0.388, 0.1444, 0.3321], ["O", 0.7075, 0.5197, 0.9133], ["Si", 0.018, 0.4621, 0.6421], ["Si", 0.744, 0.3384, 0.4654], ["O", 0.3709, 0.9137, 0.4442], ["O", 0.1294, 0.1345, 0.6799], ["O", 0.0454, 0.7107, 0.2368], ["O", 0.2461, 0.6602, 0.8663], ["O", 0.0742, 0.0447, 0.8861], ["O", 0.3887, 0.9401, 0.132], ["O", 0.1386, 0.1453, 0.2347], ["O", 0.9986, 0.9272, 0.2636], ["O", 0.6899, 0.0517, 0.4068], ["O", 0.4584, 0.7906, 0.9758], ["O", 0.6927, 0.8148, 0.4495], ["Sc", 0.3885, 0.9861, 0.2864], ["Si", 0.0767, 0.1525, 0.8028], ["O", 0.2961, 0.273, 0.7058], ["O", 0.943, 0.1815, 0.8048], ["O", 0.6644, 0.3335, 0.3521], ["O", 0.1512, 0.9267, 0.5271], ["Si", 0.2521, 0.1663, 0.633], ["O", 0.8901, 0.8168, 0.1108], ["Si", 0.8448, 0.6548, 0.6272], ["Sc", 0.2702, 0.541, 0.7616], ["Si", 0.5789, 0.4797, 0.8717], ["Sc", 0.2047, 0.238, 0.3396], ["O", 0.7813, 0.2166, 0.5062], ["O", 0.3695, 0.5637, 0.617], ["O", 0.1302, 0.8387, 0.8207], ["O", 0.979, 0.9601, 0.7117], ["Sc", 0.7158, 0.63, 0.1989], ["O", 0.5006, 0.5743, 0.9293], ["O", 0.801, 0.6341, 0.7527], ["Si", 0.3688, 0.6477, 0.5106], ["Si", 0.4376, 0.108, 0.9073], ["O", 0.6093, 0.6821, 0.095]]}, "structure_after_r2scan": {"lattice_angstrom": [[11.665, 0.292, 0.087], [0.292, 12.073, -0.546], [0.087, -0.546, 12.319]], "sites_fractional": [["Sc", 0.6521, 0.3004, 0.6611], ["O", 0.5518, 0.1064, 0.9948], ["O", 0.7674, 0.2928, 0.7661], ["O", 0.2676, 0.7527, 0.5314], ["O", 0.3497, 0.5794, 0.4134], ["O", 0.6349, 0.7587, 0.8914], ["Sc", 0.0179, 0.1284, 0.24], ["Sc", 0.5293, 0.8645, 0.4637], ["O", 0.1362, 0.5152, 0.6963], ["Si", 0.6035, 0.3738, 0.2374], ["O", 0.8545, 0.3854, 0.9463], ["O", 0.0353, 0.3892, 0.5412], ["Si", 0.2958, 0.3063, 0.8578], ["Si", 0.5353, 0.7106, 0.9677], ["O", 0.2261, 0.8675, 0.992], ["O", 0.5641, 0.4522, 0.7292], ["O", 0.8575, 0.7082, 0.8725], ["Si", 0.1754, 0.7776, 0.902], ["O", 0.6406, 0.0592, 0.1772], ["O", 0.1975, 0.8118, 0.3295], ["Si", 0.8812, 0.9008, 0.1733], ["Sc", 0.7159, 0.3502, 0.0177], ["O", 0.0154, 0.515, 0.3758], ["O", 0.0598, 0.7335, 0.9584], ["Sc", 0.9617, 0.9015, 0.5631], ["Si", 0.9695, 0.6295, 0.3355], ["O", 0.0643, 0.2919, 0.3411], ["O", 0.8601, 0.383, 0.4037], ["O", 0.9365, 0.9125, 0.9118], ["O", 0.5337, 0.9273, 0.3062], ["O", 0.3191, 0.3585, 0.3784], ["O", 0.0083, 0.1983, 0.1044], ["O", 0.3764, 0.0017, 0.92], ["O", 0.3466, 0.0727, 0.656], ["Si", 0.4869, 0.0758, 0.6579], ["Si", 0.2329, 0.8561, 0.4584], ["O", 0.909, 0.0164, 0.1283], ["O", 0.585, 0.3913, 0.9327], ["O", 0.0002, 0.7454, 0.4108], ["Si", 0.9972, 0.391, 0.4157], ["Si", 0.4066, 0.4566, 0.3838], ["O", 0.8773, 0.7715, 0.6069], ["Si", 0.3525, 0.9155, 0.0124], ["O", 0.3104, 0.4353, 0.8786], ["O", 0.5436, 0.9708, 0.5886], ["O", 0.5857, 0.2703, 0.1461], ["Si", 0.6339, 0.1474, 0.0901], ["Sc", 0.5674, 0.5453, 0.5928], ["O", 0.8617, 0.0159, 0.5098], ["O", 0.2624, 0.2166, 0.5279], ["Sc", 0.4303, 0.2529, 0.477], ["Si", 0.9318, 0.7871, 0.9544], ["Si", 0.8836, 0.3304, 0.8251], ["Si", 0.6522, 0.982, 0.2781], ["O", 0.9657, 0.3939, 0.7487], ["Si", 0.7321, 0.6715, 0.8367], ["O", 0.9162, 0.5586, 0.6334], ["O", 0.4996, 0.7023, 0.5219], ["Si", 0.8047, 0.1006, 0.4349], ["Si", 0.0683, 0.7857, 0.3006], ["Sc", 0.925, 0.1153, 0.0057], ["O", 0.4869, 0.4236, 0.4863], ["Si", 0.0299, 0.9447, 0.817], ["O", 0.6202, 0.6338, 0.3227], ["O", 0.8849, 0.1362, 0.3397], ["O", 0.8307, 0.6436, 0.3123], ["O", 0.4855, 0.4428, 0.2718], ["O", 0.761, 0.895, 0.239], ["O", 0.5235, 0.0877, 0.7851], ["O", 0.7537, 0.1812, 0.0334], ["O", 0.5233, 0.1941, 0.6069], ["O", 0.7436, 0.6149, 0.5068], ["O", 0.1695, 0.2617, 0.8892], ["O", 0.3863, 0.2233, 0.9132], ["O", 0.691, 0.4138, 0.5543], ["O", 0.6901, 0.4472, 0.1686], ["Si", 0.7178, 0.6847, 0.4013], ["O", 0.3982, 0.1495, 0.3561], ["O", 0.7081, 0.5486, 0.872], ["Si", 0.0179, 0.4676, 0.6571], ["Si", 0.7447, 0.3387, 0.4482], ["O", 0.3513, 0.9142, 0.4318], ["O", 0.1324, 0.1541, 0.6994], ["O", 0.0443, 0.6654, 0.2315], ["O", 0.2614, 0.6804, 0.8559], ["O", 0.0818, 0.0573, 0.8842], ["O", 0.3635, 0.9729, 0.1322], ["O", 0.1836, 0.0845, 0.2873], ["O", 0.993, 0.8832, 0.2508], ["O", 0.6832, 0.0592, 0.3859], ["O", 0.4397, 0.8069, 0.9914], ["O", 0.6939, 0.8121, 0.4351], ["Sc", 0.3549, 0.0006, 0.2892], ["Si", 0.0898, 0.1741, 0.8257], ["O", 0.3079, 0.2819, 0.7243], ["O", 0.955, 0.2126, 0.8467], ["O", 0.6597, 0.3265, 0.3447], ["O", 0.1234, 0.9238, 0.5107], ["Si", 0.2573, 0.1786, 0.6496], ["O", 0.874, 0.7998, 0.0759], ["Si", 0.8237, 0.6568, 0.6132], ["Sc", 0.283, 0.5433, 0.7671], ["Si", 0.5814, 0.4929, 0.859], ["Sc", 0.2218, 0.2227, 0.3677], ["O", 0.7571, 0.2217, 0.5066], ["O", 0.3844, 0.5842, 0.6316], ["O", 0.128, 0.8468, 0.8017], ["O", 0.9699, 0.9758, 0.7112], ["Sc", 0.6923, 0.6159, 0.1823], ["O", 0.4917, 0.5988, 0.8949], ["O", 0.7177, 0.6574, 0.7043], ["Si", 0.3692, 0.6581, 0.5272], ["Si", 0.4562, 0.1042, 0.9025], ["O", 0.5956, 0.6716, 0.0761]]}, "run_times": ["r²SCAN and HSE06 on the channel's crystal in our DFT code (8 atoms): 8 s on 16 vCPUs (Intel Xeon).", "melt, quench and vibrations of the glass with PET-MAD, 6 runs (114 atoms): 978 to 2,525 s each on 4 vCPUs (AMD EPYC, Intel Xeon).", "r²SCAN relaxation of the glass in our DFT code, 6 runs (114 atoms): 125 to 663 s each on 16 vCPUs (AMD EPYC, Intel Xeon).", "levels of the glass in our DFT code, once with HSE06 and twice with dielectric-dependent PBE0, 6 runs (114 atoms): 268 to 544 s each on 16 vCPUs (AMD EPYC, Intel Xeon).", "melt and quench of the insulator on the channel with PET-MAD, 10 runs (294 atoms): 718 to 2,287 s each on 16 vCPUs (AMD EPYC, Intel Xeon).", "r²SCAN relaxation of the stack in our DFT code, 10 runs (390 atoms): 190 to 456 s each on 16 vCPUs (AMD EPYC, Intel Xeon)."]}